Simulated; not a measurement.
{"formula": "Rh4Sn3Si", "space_group": "Pm", "property": "orbital make-up of the electronic states", "method": {"name": "r²SCAN, with Löwdin's projections of the states", "program": "our DFT code", "known_error": "In our tests on 61 crystals, our DFT code and VASP agreed within 0.05 eV on a centre and 1 point on a share nine times in ten, but another choice of orbitals often changes a share by 10 to 60% of itself, and typically moves a centre by 0.1 eV, or by 0.3 for an early metal's d and 0.7 for a metal's p."}, "notes": ["Our DFT code projects the states on free atoms' orbitals, made orthogonal by Löwdin's method, and our own script averages over energy, so counts and shares are approximate.", "A shell's centre is the mean energy of the middle 80% of its filled states, over all its element's atoms, and its marks are the means around their 10% and 90% points. Its count includes its share of the bonds, so a formally empty shell has one too.", "Energies are from the Fermi level, and states are counted down to −12 eV, or −17 for Sn 5s, Sn 5p and Si 3p. A shell may have gaps between its marks, so its centre is a mean and needn't be a level. Weight in a distant band can pull a mark far out, and the centre too.", "Densities of states are of both spins, and are converged to about 5%, except beside narrow peaks and in dips. Those at the Fermi level are averaged over about 0.1 eV, so beside a steep edge they take in its tail.", "The rest of the states lies in shells that aren't named, such as most elements' outer s, or in no orbital, as between the atoms. Most metals' empty p shells aren't projected on, so their neighbours' counts and shares take in part of that weight.", "These states are calculated without spin–orbit coupling, which would split Sn 5p."], "structure": {"cell": {"a": 5.804, "b": 3.718, "c": 6.532, "beta": 90.37}, "sites": [["Rh", "1a", 0, 0, 0], ["Rh", "1a", 0.4681, 0, 0.9427], ["Rh", "1b", 0.0044, 0.5, 0.4767], ["Rh", "1b", 0.4778, 0.5, 0.5547], ["Sn", "1a", 0.284, 0, 0.32], ["Sn", "1a", 0.7768, 0, 0.6552], ["Sn", "1b", 0.7035, 0.5, 0.1631], ["Si", "1b", 0.2018, 0.5, 0.8294]], "relaxed_in": "r²SCAN", "starting_structure": "a calculated one from the Open Quantum Materials Database"}, "values": {"filled_shells": {"Rh 4d": {"electrons_per_atom": 8.5, "centre_eV": -2.58, "lower_mark_eV": -4.7, "upper_mark_eV": -1.1}, "Sn 5s": {"electrons_per_atom": 1.4, "centre_eV": -7.71, "lower_mark_eV": -9.7, "upper_mark_eV": -3.3}, "Sn 5p": {"electrons_per_atom": 2.4, "centre_eV": -3.42, "lower_mark_eV": -6.8, "upper_mark_eV": -0.9}, "Si 3p": {"electrons_per_atom": 2.5, "centre_eV": -3.67, "lower_mark_eV": -5.9, "upper_mark_eV": -1.0}}, "states_at_the_fermi_level_per_eV_per_atom": 0.38, "mean_states_per_eV_per_atom_in_ranges_from_the_fermi_level": {"−1.5 to 0 eV": 0.79, "−0.3 to 0 eV": 0.44, "0 to 0.3 eV": 0.4, "0 to 1.5 eV": 0.35}, "shares_at_the_fermi_level_percent": {"Rh 4d": 49, "Sn 5p": 30, "Si 3p": 9, "Sn 5s": 5, "the rest": 7}, "states_at_the_fermi_level_per_eV_per_atom_of_its_element": {"Rh 4d": 0.38, "Sn 5s": 0.054, "Sn 5p": 0.3, "Si 3p": 0.26}}, "ground_state": {"method": "r²SCAN", "program": "our DFT code", "energy_above_hull_meV_per_atom": 77, "magnetic_order": "none"}, "notes_on_the_results": {"notes": ["Within 1.5 eV of the Fermi level the density of states, per eV and atom and averaged over about 0.1 eV, is highest (1.63) at the lower end of that range. Within 1.5 eV of the Fermi level it is lowest (0.22) at +0.70 eV."]}, "run_times": {"this_property": ["Our DFT code, r²SCAN single point with density of states (8 atoms, 360 k-points, 2,160-point k-mesh for the density of states): 63 s on 16 vCPUs (AMD EPYC)."]}}